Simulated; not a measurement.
{"formula": "Ni2PtS6", "space_group": "C2/m", "property": "electric field gradients and quadrupole couplings", "method": {"name": "r²SCAN+rVV10", "program": "our DFT code", "known_error": "In our tests on 74 crystals, 83 quadrupole couplings of various elements lay typically 10% from the measured ones, and within 25% four times in five, though small ones can be far off."}, "notes": ["The gradients are for atoms at rest. Vzz is the tensor's principal value of largest size. A coupling is the size of eQVzz/h, for the isotope's tabulated quadrupole moment Q (Stone, IAEA, INDC(NDS)-0833, 2021). A site's number counts its element's sites in the structure's order.", "Spin–orbit coupling is left out, which can move the gradients at and beside Pt. In our tests it moved some heavy elements' by next to nothing, and Bi's in Bi₂Se₃ by over half.", "The gradient at Ni is less sure than the known error says. In our repeats of gradients over 0.3 × 10²¹ V/m² that passed our other checks, our DFT code's and VASP's sizes differed by over a quarter at 17 of 48 sites of Ni and 12 of 44 of Ir, against 4% of all others."], "caution": "The crystal's structure or ground state is in some doubt; see the notes after the results.", "values": {"sites": {"Ni": {"Vzz_1e21_V_per_m2": 0.99, "asymmetry": 0.65, "isotope": "61Ni", "quadrupole_coupling_size_MHz": 3.87, "highest_NQR_line_MHz": 2.07}, "Pt": {"Vzz_1e21_V_per_m2": null}, "S1": {"Vzz_1e21_V_per_m2": -3.58, "asymmetry": 0.71, "Vzz_axis": "at 59° to its shortest bond (to Ni)", "isotope": "33S", "quadrupole_coupling_size_MHz": 6.0, "highest_NQR_line_MHz": 3.24}, "S2": {"Vzz_1e21_V_per_m2": -1.93, "asymmetry": 0.2, "Vzz_axis": "at 65° to its shortest bond (to Ni)", "isotope": "33S", "quadrupole_coupling_size_MHz": 3.24, "highest_NQR_line_MHz": 1.63}, "S3": {"Vzz_1e21_V_per_m2": -4.25, "asymmetry": 0.25, "Vzz_axis": "at 50° to its shortest bond (to Ni)", "isotope": "33S", "quadrupole_coupling_size_MHz": 7.12, "highest_NQR_line_MHz": 3.6}}}, "structure": {"cell": {"a": 11.087, "b": 3.383, "c": 9.53, "beta": 114.74}, "sites": [["Ni", "4i", 0.3306, 0, 0.662], ["Pt", "2a", 0, 0, 0], ["S", "4i", 0.019, 0, 0.2577], ["S", "4i", 0.3168, 0, 0.421], ["S", "4i", 0.3366, 0, 0.903]], "relaxed_in": "r²SCAN+rVV10", "starting_structure": "a calculated one from the Alexandria database"}, "ground_state": {"method": "r²SCAN+rVV10", "program": "our DFT code", "energy_above_hull_meV_per_atom": 97, "magnetic_order": "none"}, "notes_on_the_results": {"notes": ["In 10²¹ V/m², Vzz comes out as +8.41 (asymmetry 0.32) at Pt. That isn't given as a value, since it's what is left of large parts that cancel, on which our codes have disagreed.", "By Löwdin's projections, S1's p orbital along the axis of Vzz holds 1.54 electrons, and the two across it 1.45 each on average; S2's p orbital along the axis of Vzz holds 1.51 electrons, and the two across it 1.46 each on average; S3's p orbital along the axis of Vzz holds 1.55 electrons, and the two across it 1.44 each on average. These counts move charge from anions to cations, so they compare only between sites with like neighbours, and to about 0.03 electron. In our tests an imbalance of under 0.2 electron followed the gradient poorly.", "The remaining notes are on the crystal's structure and ground state.", "In r²SCAN+rVV10, a gap as narrow as this crystal's is often half the real one, or less."]}, "run_times": {"this_property": ["Our DFT code, r²SCAN+rVV10 single point with electric field gradients (9 atoms, 288 k-points): 6 s on 16 vCPUs (AMD EPYC).", "Our DFT code, r²SCAN+rVV10 single point (9 atoms, 288 k-points): 22 s on 16 vCPUs (AMD EPYC).", "Together these used 7.5 vCPU-minutes."]}}